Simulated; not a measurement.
{"formula": "Sc2GeP", "space_group": "Cmcm", "property": "relaxed structure and formation energy", "method": {"name": "r²SCAN", "program": "dft", "known_error": "On compounds other than oxides and halides in our tests, it missed measured formation enthalpies by 0.06 eV per atom and volumes by 1.6% on average. Its competing phases and elements may have used any of our builds. Put on one zero, their energies agreed within 0.13 meV per atom in nine of ten, but about one magnetic run in fifty ended in another state."}, "notes": ["A learned potential took the relaxation's first steps, and DFT finished it. No distortion of lower symmetry was looked for, except any that an order of spins or orbitals brings, so the crystal may be unstable against one.", "The hull is built from a list of measured and predicted phases of these elements, in the same method. Most of those were relaxed by a learned potential and then loosely by DFT, which in a few left the potential's cell as it was.", "In our tests the cohesive energies of 22 transition metals missed by 0.4 eV per atom on average, and a compound carries its elements' errors in proportion.", "The states at the Fermi level are averaged over about 0.1 eV.", "A label such as Sc1 counts that element's sites, in the structure's order.", "Our list of phases has no other structure of this formula, so none was compared."], "values": {"formation_energy_eV_per_atom": -1.289, "energy_above_hull_meV_per_atom": 5, "cohesive_energy_eV_per_atom": 5.12, "band_gap_eV": 0.0, "states_at_fermi_level_per_eV_per_atom": 0.32, "unenhanced_sommerfeld_coefficient_mJ_per_K2_per_mol_of_atoms": 0.75, "density_g_per_cm3": 4.22, "volume_Å3_per_atom": 19.05, "magnetic_order": "none", "dimensions_of_bonding": 3, "is_polar": false, "nearest_neighbours_Å": {"Sc–P": 2.53, "Ge–Ge": 2.63}, "neighbours": {"Sc1": "1 P at 2.53 Å, 6 Ge (4 at 2.75 and 2 at 3.01 Å) and 2 Sc at 3.32 Å", "Sc2": "5 P (1 at 2.59 and 4 at 2.71 Å) and 1 Ge at 2.97 Å", "Ge": "2 Ge at 2.63 Å and 7 Sc (4 at 2.75, 1 at 2.97 and 2 at 3.01 Å)", "P": "6 Sc (1 at 2.53, 1 at 2.59 and 4 at 2.71 Å) [PSc₆ octahedron]"}, "lowest_mixture_of_other_formulas": [{"formula": "ScGe", "space_group": "Cmcm", "share_of_atoms": 0.5, "formation_energy_eV_per_atom": -0.895, "structure_is_from": "the Materials Project"}, {"formula": "ScP", "space_group": "Fm-3m", "share_of_atoms": 0.5, "formation_energy_eV_per_atom": -1.693, "structure_is_from": "the Materials Project"}], "energy_above_that_mixture_meV_per_atom": 5}, "structure": {"cell": {"a": 3.905, "b": 20.785, "c": 3.756}, "sites": [["Sc", "4c", 0, 0.0658, 0.25], ["Sc", "4c", 0, 0.3125, 0.25], ["Ge", "4c", 0, 0.4556, 0.25], ["P", "4c", 0, 0.1877, 0.25]], "relaxed_in": "r²SCAN", "before_relaxation": {"source": "a calculated one from the Alexandria database", "space_group": "Cmcm", "cell": {"a": 3.904, "b": 20.823, "c": 3.77}, "sites": [["Sc", "4c", 0, 0.0662, 0.25], ["Sc", "4c", 0, 0.3124, 0.25], ["Ge", "4c", 0, 0.4553, 0.25], ["P", "4c", 0, 0.1879, 0.25]]}}, "notes_on_the_results": {"notes": ["Through its 1 P, Sc1 shares corners with 5 Sc (Sc–P–Sc 90 to 180°). Through its 5 P, Sc2 shares edges with 8 Sc, and corners with 9 Sc (Sc–P–Sc 90 to 180°). That count leaves out Ge.", "The formation energy is relative to hcp Sc (ferromagnetic in r²SCAN, unlike the real metal; the moments lower that metal by about 40 meV per Sc atom), diamond Ge and black P (measured enthalpies usually start from red P or else from white P, which lies higher).", "The relaxed crystal is itself among the listed phases, one from Alexandria.", "No lower state came from starting with parallel or opposed spins."]}, "run_times": {"relaxation_and_ground_state": ["The learned potential PET-MAD, first guess at the structure, which DFT may not use (8 atoms): 10 s on 4 vCPUs (Intel Xeon).", "r²SCAN single point, 7 runs (8 atoms): from 4 s (200 k-points, light settings) to 12 s (200 k-points, spin-polarised, light settings) on 4 vCPUs, summing to 56 s.", "r²SCAN single point, 4 runs (spin-polarised, light settings): from 7 s to 13 s (both of those: 16 atoms, 100 k-points) on 16 vCPUs (AMD EPYC), summing to 37 s.", "r²SCAN single point (16 atoms, 120 k-points, spin-polarised, light settings): 3 s on one H100 GPU.", "r²SCAN relaxation (8 atoms, 240 k-points, 5 steps): 19 s on 4 vCPUs (Intel Xeon 6975P-C).", "r²SCAN single point with band energies (8 atoms, 280 k-points, bands at 280 k-points): 28 s on 4 vCPUs (AMD EPYC 9R45).", "Together these used 17 vCPU-minutes and 3 s of an H100."]}}